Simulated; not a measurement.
{"property": "binding energies and charge levels of a defect pair", "host": "wurtzite GaN", "formula": "GaN", "space_group": "P6_3mc", "defect": "Mn on a site of Ga next to O on a site of N", "symbol": "Mn_Ga–O_N", "method": "The defects' values and the gaps are calculated by DFT, and not measured. The main ones are the hybrid HSE06's, with r²SCAN's beside them where those were obtained. The program is the DFT code, a plane-wave PAW code, at 420 eV, with one mean-value k-point in each supercell. In every functional the cell is held at r²SCAN's lattice, and the host's sites and the distances between them are r²SCAN's. At each charge r²SCAN relaxed many starts in the small cell (sites, bonds made or broken, spins and random moves), and the best of those in the main cell. HSE06 then relaxed the best few at the charges that might be stable, with further starts where a carrier might settle on one atom. Charged cells have Kumagai and Oba's correction (Phys. Rev. B 89, 195205), by our own code, with the static permittivity. Band edges are the perfect crystal's in the same functional, a hybrid's from a coarse mesh plus r²SCAN's change to a fine one, and they aren't shifted to the measured gap. As a check of the size, r²SCAN's lowest structures were relaxed again in the large cell. There is no spin–orbit coupling, dispersion term or vibrational energy. Each run's spin is collinear and fixed. Open shells with no net spin were tried only on dangling bonds in a covalent crystal, or where some moments had turned over by themselves. Holes on separate anions were mostly tried only with parallel spins, so their net spin is undecided.", "known_error": "Against 60 measured levels of pairs, most of them in Si and none a deep one in an oxide, this method's HSE06 missed by 0.09 eV on average and by at most 0.42, so close levels or spins may be in the wrong order, and 14 of the 60 came out metastable or at or beyond a band's edge. Against 18 measured binding energies HSE06 missed by 0.21 eV on average and by at most 0.74, nearly always binding too strongly. Other functionals' values weren't checked against measurements. Levels in wide-gap oxides and nitrides are probably less sure, since they move with the share of exact exchange. The large cell moved about 95% of r²SCAN's levels and bindings by 0.09 eV or less, though it tends to move a layered host's further. Searching 61 defects again, with three times the random moves, found a lower state in HSE06 for 5 of them, by 0.2 to 0.5 eV, and at 7 of 183 stable charges.", "definitions": "The two parts are nearest neighbours of their kinds of site, and an interstitial lies beside its partner or on an atom beside it. A binding energy is the separate parts' energy less the pair's, so it's positive where they attract. At a fixed charge the parts share it in the cheapest way that their counted states allow, which may leave a hole (h⁺) or an electron (e⁻) to the crystal. At a given Fermi level each has its own stable charge, and electrons come and go at that level. A neutral defect is the lowest of its neutral state and its charged ones with their carriers given to the crystal, at the band's edge or self-trapped. Each charge has the lowest sites, shape and spin that were found for it, so a level may join states on unlike sites. Levels are thermodynamic. Stable charges, structures and unlabelled values are HSE06's. A level at or just beyond an edge is of a localised state, and may lie inside the real gap, above all where HSE06's is too narrow. Another functional's values are for the same charges, from its own valence band, and may lie outside its own gap. They're left out where no such state was obtained in it, or its lowest isn't counted. A state isn't counted if a carrier has over 30% of its weight spread on the far half of the atoms, so shallow, hydrogen-like levels are missing, and such a donor or acceptor shows as charged across the gap. Nor is one in which the host breaks down at an extreme charge, by joining its anions with more holes than the parts bring or by further atoms leaving their sites, though most that have a milder charge's shape do count, as do most pairs with v_O at +2. Such states weren't searched in full. A state's energy is its cell's less the perfect cell's, with its electrons exchanged at the valence band's top and no reservoir for its atoms. Its nearest atoms are in Å from its middle. An atom's moment is the spin in its share of the cell, which can be a neighbour's dangling bond's. A small v is a vacancy.", "notes_with_values_in_HSE06_unless_they_name_another_method": [], "band_gap_eV": {"HSE06": 3.2, "r2SCAN": 2.35}, "binding_energies": {"at_fixed_charge": [{"reaction": "Mn_Ga(+1) + O_N(+1) → Mn_Ga–O_N(+2)", "binding_eV": {"HSE06": -0.22, "r2SCAN": -0.27, "r2SCAN_in_the_large_cell": -0.25}}, {"reaction": "Mn_Ga(0) + O_N(+1) → Mn_Ga–O_N(+1)", "binding_eV": {"HSE06": 0.37, "r2SCAN": 0.35, "r2SCAN_in_the_large_cell": 0.35}}, {"reaction": "Mn_Ga(-1) + O_N(+1) → Mn_Ga–O_N(0)", "binding_eV": {"HSE06": 0.91, "r2SCAN": 0.88, "r2SCAN_in_the_large_cell": 0.88}}], "by_fermi_level_in_HSE06": [{"fermi_level": "the valence band's top", "reaction": "Mn_Ga(+2) + O_N(+1) + e⁻ → Mn_Ga–O_N(+2)", "binding_eV": {"HSE06": -0.66}}, {"fermi_level": "mid-gap", "reaction": "Mn_Ga(0) + O_N(+1) + e⁻ → Mn_Ga–O_N(0)", "binding_eV": {"HSE06": 0.91}}, {"fermi_level": "the conduction band's bottom", "reaction": "Mn_Ga(-1) + O_N(+1) → Mn_Ga–O_N(0)", "binding_eV": {"HSE06": 0.91}}], "between_neutral_defects_in_HSE06": {"binding_eV": {"HSE06": 2.51}, "with_their_carriers_in_the_crystal": ["O_N(+1)"]}}, "stable_charges_in_HSE06": [2, 1, 0], "charge_transition_levels": [{"transition": "(+2/+1)", "above_valence_band_eV": {"HSE06": 0.27, "r2SCAN": 0.19, "r2SCAN_in_the_large_cell": 0.2}, "below_conduction_band_in_HSE06_eV": 2.93}, {"transition": "(+1/0)", "above_valence_band_eV": {"HSE06": 1.06, "r2SCAN": 0.89, "r2SCAN_in_the_large_cell": 0.89}, "below_conduction_band_in_HSE06_eV": 2.14}], "parts_alone": {"Mn_Ga": {"stable_charges_in_HSE06": [2, 1, 0, -1], "charge_transition_levels": [{"transition": "(+2/+1)", "above_valence_band_eV": {"HSE06": 0.44, "r2SCAN": 0.38, "r2SCAN_in_the_large_cell": 0.4}, "below_conduction_band_in_HSE06_eV": 2.76}, {"transition": "(+1/0)", "above_valence_band_eV": {"HSE06": 0.86, "r2SCAN": 0.81, "r2SCAN_in_the_large_cell": 0.8}, "below_conduction_band_in_HSE06_eV": 2.34}, {"transition": "(0/-1)", "above_valence_band_eV": {"HSE06": 1.6, "r2SCAN": 1.42, "r2SCAN_in_the_large_cell": 1.41}, "below_conduction_band_in_HSE06_eV": 1.6}]}, "O_N": {"stable_charges_in_HSE06": [1], "charge_transition_levels": []}}, "states": [{"method": "HSE06", "charge": 3, "stable_for_fermi_levels_eV": null, "net_spin_μB": 2, "structure": "One Mn lies on a 4-fold site of Ga, with 3 N at 1.78 Å and 1 O at 1.85 Å. One O lies on a 4-fold site of N, with 1 Mn at 1.85 Å and 3 Ga at 2.12 to 2.16 Å. Those two atoms are 1.85 Å apart. Its largest moments, in μB, are 2.19 on Mn.", "energy_eV": {"HSE06": -297.678}, "of_which_Kumagai_Oba_correction_eV": 1.474}, {"method": "HSE06", "charge": 2, "stable_for_fermi_levels_eV": [0.0, 0.27], "net_spin_μB": 3, "structure": "One Mn lies on a 4-fold site of Ga, with 3 N at 1.84 to 1.85 Å and 1 O at 2.08 Å. One O lies on a 4-fold site of N, with 3 Ga at 2.01 to 2.03 Å and 1 Mn at 2.08 Å. Those two atoms are 2.08 Å apart. Its largest moments, in μB, are 3.17 on Mn, -0.10 on N and -0.10 on N.", "energy_eV": {"HSE06": -298.465}, "of_which_Kumagai_Oba_correction_eV": 0.683, "nearest_atoms": ["Mn 0.00 -0.99 0.33", "O 0.00 0.99 -0.33", "N 1.52 -1.83 -0.27", "N -1.52 -1.83 -0.27", "N 0.00 -0.94 2.18", "Ga -1.66 1.91 0.34", "Ga 1.66 1.91 0.34", "Ga 0.00 0.96 -2.36"]}, {"method": "HSE06", "charge": 1, "stable_for_fermi_levels_eV": [0.27, 1.06], "net_spin_μB": 4, "structure": "One Mn lies on a 4-fold site of Ga, with 3 N at 1.92 to 1.94 Å and 1 O at 2.15 Å. One O lies on a 4-fold site of N, with 3 Ga at 1.99 to 2.00 Å and 1 Mn at 2.15 Å. Those two atoms are 2.15 Å apart. Its largest moments, in μB, are 3.83 on Mn.", "energy_eV": {"HSE06": -298.196}, "of_which_Kumagai_Oba_correction_eV": 0.183, "nearest_atoms": ["Mn 0.89 0.51 0.33", "O -0.89 -0.51 -0.33", "N 0.82 0.47 2.25", "N 2.42 -0.52 -0.25", "N 0.76 2.35 -0.26", "Ga -2.46 0.49 0.36", "Ga -0.81 -2.38 0.36", "Ga -0.82 -0.48 -2.33"], "next_state_found": {"method": "HSE06", "higher_by_eV": {"HSE06": 0.04}, "net_spin_μB": 4, "structure": "One Mn lies on a 4-fold site of Ga, with 3 N at 1.91 to 1.94 Å and 1 O at 2.17 Å. One O lies on a 4-fold site of N, with 3 Ga at 1.99 Å and 1 Mn at 2.17 Å. Those two atoms are 2.17 Å apart. Its largest moments, in μB, are 3.85 on Mn."}}, {"method": "HSE06", "charge": 0, "stable_for_fermi_levels_eV": [1.06, 3.2], "net_spin_μB": 5, "structure": "One Mn lies on a 4-fold site of Ga, with 3 N at 2.05 Å and 1 O at 2.16 Å. One O lies on a 4-fold site of N, with 3 Ga at 1.97 to 1.98 Å and 1 Mn at 2.16 Å. Those two atoms are 2.16 Å apart. Its largest moments, in μB, are 4.56 on Mn.", "energy_eV": {"HSE06": -297.139}, "of_which_Kumagai_Oba_correction_eV": 0, "nearest_atoms": ["Mn 0.88 0.51 0.36", "O -0.88 -0.51 -0.36", "Ga -0.75 -2.34 0.36", "Ga -2.40 0.52 0.36", "Ga -0.75 -0.43 -2.33", "N 0.85 2.44 -0.33", "N 2.54 -0.49 -0.33", "N 0.85 0.49 2.41"], "next_state_found": {"method": "HSE06", "higher_by_eV": {"HSE06": 0.03}, "net_spin_μB": 5, "structure": "One Mn lies on a 4-fold site of Ga, with 3 N at 2.04 to 2.05 Å and 1 O at 2.17 Å. One O lies on a 4-fold site of N, with 3 Ga at 1.97 Å and 1 Mn at 2.17 Å. Those two atoms are 2.17 Å apart. Its largest moments, in μB, are 4.56 on Mn."}}], "search": {"charges_tried": [-1, 0, 1, 2, 3, 4, 5], "r2SCAN_relaxations_in_the_small_cell": 405, "r2SCAN_relaxations_in_the_main_cell": 26, "HSE06_relaxations": 11}, "host_crystal": {"lattice": "relaxed in r²SCAN", "primitive_cell_Å": ["3.1830 0.0000 0.0000", "-1.5915 2.7566 0.0000", "0.0000 0.0000 5.1833"], "atoms_Å": ["Ga 0.0000 1.8377 0.0001", "Ga 1.5915 0.9189 2.5917", "N 0.0000 1.8377 1.9530", "N 1.5915 0.9189 4.5447"], "static_permittivity_in_r2SCAN_xx_yy_zz": [9.6, 9.6, 10.6], "supercells": {"small": {"atoms": 72, "nearest_image_Å": 9.9}, "main": {"atoms": 156, "nearest_image_Å": 12.6, "matrix": [[3, -1, 1], [-2, -3, 2], [1, -2, -2]], "k_point": [0.23, 0.27, 0.25]}, "large": {"atoms": 312, "nearest_image_Å": 16.4}}}, "run_times": ["search of many r²SCAN relaxations, four at a time, in the small cell, 10 runs (72 atoms): 689 to 2,764 s each on 16 vCPUs (AMD EPYC).", "r²SCAN relaxation, in the main cell, 32 runs: 49 to 498 s each on 8 vCPUs (AMD EPYC).", "HSE06 band edges, in the primitive cell (4 atoms): 11 s on 32 vCPUs (AMD EPYC).", "r²SCAN band edges, in the primitive cell, 2 runs (4 atoms): 6 to 9 s each on 32 vCPUs (AMD EPYC).", "HSE06 relaxation, in the main cell, 12 runs: 6 to 28 s each on one H100.", "r²SCAN relaxation, in the large cell: 58 s on 32 vCPUs (AMD EPYC).", "r²SCAN relaxation, in the large cell, 3 runs: 8 to 10 s each on one H100."]}